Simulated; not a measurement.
{"material": "amorphous Zn₄₆In₃₉Hf₁₅ oxide", "family": "amorphous oxide semiconductors", "design": {"base": "Zn", "second": "Hf", "second_percent": 15, "third": "In", "third_percent": 39, "fourth": null, "fourth_percent": 0}, "nominal_atomic_percent": {"Hf": 6.4, "In": 16.63, "O": 57.36, "Zn": 19.62}, "method": "One cell of this glass, which learned potentials quenched from the melt and DFT then relaxed. One cell's values scatter about the glass's. Springs kept the hot anions from pairing. So fast a quench leaves more disorder than a real glass has, and the composition may really crystallise or unmix. VASP then calculated the cells in r²SCAN+rVV10 at one k-point, without spin. A cell counts as relaxed if no force is over 0.15 eV/Å. A learned potential proposes how the ions follow a strain or a field, and directions in which it slides are pinned. That can leave one cell's modulus a fifth too high. The moduli are Voigt's averages, an upper bound. Neighbours are counted within 1.32 times the cation's usual distance to its three nearest anions, and their means are over the cations. The mean bond length averages each kind of bond's median. The formation energy is from the elements' crystals and molecules, whose runs had their own cutoff and k-meshes, with no correction. The electrons' responses are plain r²SCAN's. ε∞ is from our DFT code, by perturbation theory on a 3×3×3 mesh, with the cells as VASP had relaxed them. The ions' part of κ is VASP's, with Born charges from a finite field at one k-point. The spectrum is VASP's, of independent electrons on a 3×3×3 mesh, with the empty bands raised by HSE06's shift. Tauc's line is fitted where α is 30,000 to 200,000 per cm, and no gap is given where it ends well below the cells' lowest transitions. The index is at 633 nm, from our DFT code's ε∞, with that spectrum's dispersion.", "check_against_measurements": {"summary": "Against measurements on dense films and bulk glasses of oxides and oxynitrides, this method's mean error, and its root-mean-square error in a change, were: density 1% low and 5% (45 cases); Young's modulus 18% low and 21% (29 cases); index 1% high and 3% (34 cases); dielectric constant κ 3% low and 37% (76 cases); Tauc gap 13% low and 23% (31 cases, and 1 with no value). Over amorphous materials of all sorts, they were 1% high and 2% for 50 bond lengths, and 1% high and 13% for 53 coordination numbers. No formation energy or thermal conductivity was compared. Those cases had ε∞ from VASP's finite field at one k-point, so the index and κ with our DFT code's ε∞ haven't been compared with measurements.", "properties": {"density": {"bar": "met", "least_change_taken_as_resolved": "12%"}, "Young's modulus": {"bar": "missed, with an error in a change of 21% (23% among films), against a bar of 11% and 64% for predicting no change", "least_change_taken_as_resolved": "26%"}, "refractive index": {"bar": "missed, with an error in a change of 4.1% among films, against a bar of 3.5% and 19% for predicting no change", "least_change_taken_as_resolved": "7%"}, "dielectric constant κ": {"bar": "missed, with an error in a change of 37% (45% among films), against a bar of 15% and 90% for predicting no change", "least_change_taken_as_resolved": "57%"}, "mean bond length": {"bar": "missed, with an error in a change of 2.7% among films, against a bar of 2% and 22% for predicting no change", "least_change_taken_as_resolved": "4%"}, "mean coordination number": {"bar": "missed, with an error in a change of 13% (15% among films), against a bar of 10% and 69% for predicting no change", "least_change_taken_as_resolved": "17%"}}}, "atoms_in_the_cell": {"Hf": 6, "In": 16, "O": 55, "Zn": 19}, "density_g_per_cm3": 6.816, "youngs_modulus_gpa": 94.493, "mean_coordination": 5.122, "mean_bond_length_angstrom": 2.092, "formation_energy_ev_per_atom": -2.026, "static_dielectric_constant": 16.233, "refractive_index": 2.143, "bulk_modulus_gpa": 106.862, "shear_modulus_gpa": 34.929, "electronic_dielectric_constant": 4.361, "hse06_gap_between_levels_at_gamma_ev": 2.551, "failures": [], "structure_from_the_learned_potential": {"cubic_cell_side_angstrom": 10.759, "positions_angstrom": {"Hf": [[6.491, 5.478, 9.947], [6.766, 7.114, 6.942], [10.537, 7.592, 6.21], [10.324, 5.577, 10.354], [3.184, 6.235, 6.55], [8.252, 8.486, 0.937]], "In": [[7.911, 4.481, 1.645], [2.265, 8.394, 3.462], [2.186, 0.8, 2.781], [10.533, 6.392, 3.133], [5.473, 10.729, 0.88], [2.722, 2.347, 7.828], [2.749, 10.689, 10.06], [5.561, 3.977, 6.593], [4.579, 2.902, 1.507], [4.355, 8.299, 8.883], [8.188, 4.227, 4.764], [10.167, 9.958, 3.326], [10.446, 0.51, 0.02], [0.249, 2.331, 5.366], [8.729, 3.21, 8.568], [4.875, 9.037, 4.495]], "O": [[4.167, 9.182, 10.75], [1.243, 9.774, 2.194], [10.574, 4.076, 8.828], [0.858, 3.878, 4.049], [1.177, 6.093, 6.082], [0.849, 9.063, 6.944], [1.645, 1.607, 9.388], [3.786, 3.412, 10.222], [2.991, 10.17, 4.356], [8.491, 0.101, 4.435], [0.288, 8.307, 4.416], [5.029, 6.036, 7.554], [3.852, 4.692, 2.366], [6.201, 3.931, 0.604], [3.556, 0.952, 1.032], [0.273, 1.122, 3.724], [7.371, 0.377, 7.243], [10.558, 6.819, 8.405], [6.687, 3.813, 8.534], [4.674, 6.441, 10.309], [4.397, 7.623, 2.932], [8.655, 8.199, 6.764], [8.688, 2.993, 3.005], [3.595, 2.25, 3.457], [9.8, 7.368, 0.133], [10.058, 4.973, 1.643], [3.447, 7.816, 5.47], [9.033, 1.51, 9.649], [1.586, 5.088, 10.639], [6.478, 9.167, 1.7], [7.091, 6.732, 0.742], [7.511, 6.693, 8.744], [6.658, 8.057, 5.037], [7.112, 5.316, 6.135], [9.215, 2.938, 6.293], [0.789, 2.019, 1.182], [3.488, 10.286, 8.029], [1.696, 6.63, 2.638], [1.798, 1.42, 6.276], [5.904, 0.77, 9.794], [9.07, 7.997, 2.751], [4.73, 2.216, 7.444], [6.086, 1.434, 2.32], [5.8, 8.794, 7.567], [8.502, 4.664, 10.306], [5.641, 10.754, 5.279], [8.34, 9.403, 9.903], [9.375, 6.068, 4.809], [6.956, 5.406, 3.313], [6.549, 2.783, 5.1], [4.086, 4.91, 5.179], [9.073, 10.567, 1.558], [2.674, 7.17, 8.422], [2.629, 4.442, 7.724], [0.908, 9.735, 10.051]], "Zn": [[7.796, 7.088, 3.881], [1.793, 3.059, 10.638], [5.404, 2.553, 9.385], [5.258, 1.539, 4.204], [1.105, 8.347, 8.774], [2.779, 3.972, 3.979], [10.63, 3.061, 2.514], [3.273, 5.289, 9.447], [7.972, 1.093, 2.739], [7.67, 0.233, 9.124], [7.595, 9.729, 5.821], [2.281, 10.237, 6.333], [5.189, 7.682, 1.138], [0.692, 5.013, 7.538], [5.015, 5.786, 3.53], [5.319, 0.159, 7.311], [7.85, 1.501, 5.787], [2.62, 5.668, 1.357], [8.993, 7.987, 8.845]]}}, "structure_relaxed_by_dft": {"cubic_cell_side_angstrom": 10.701, "positions_angstrom": {"Hf": [[6.344, 5.454, 9.734], [6.501, 7.201, 6.827], [10.463, 7.554, 6.138], [10.295, 5.512, 10.253], [3.242, 6.138, 6.619], [8.238, 8.416, 0.908]], "In": [[7.819, 4.498, 1.53], [2.208, 8.392, 3.132], [2.116, 0.879, 2.77], [10.612, 6.167, 3.156], [5.437, 10.637, 0.916], [2.7, 2.271, 7.884], [2.677, 10.623, 10.098], [5.514, 3.89, 6.594], [4.527, 2.891, 1.482], [4.261, 8.341, 8.862], [8.062, 4.284, 4.718], [10.086, 9.899, 3.327], [10.348, 0.438, 0.005], [0.246, 2.418, 5.346], [8.715, 3.168, 8.512], [4.889, 8.992, 4.476]], "O": [[4.093, 9.102, 0.094], [1.189, 9.852, 2.077], [10.574, 4.008, 8.732], [0.793, 3.979, 3.969], [1.315, 6.173, 5.965], [0.803, 9.044, 6.892], [1.517, 1.539, 9.38], [3.711, 3.286, 10.097], [2.93, 9.896, 4.402], [8.453, 0.144, 4.405], [0.357, 8.247, 4.33], [4.985, 5.759, 7.912], [3.84, 4.655, 2.379], [6.127, 3.862, 0.488], [3.531, 0.943, 1.075], [0.261, 1.13, 3.772], [7.418, 0.458, 7.205], [10.499, 6.71, 8.242], [6.693, 3.72, 8.422], [4.474, 6.302, 10.504], [4.313, 7.553, 3.01], [8.58, 8.138, 6.712], [8.57, 3.021, 2.963], [3.517, 2.24, 3.495], [9.724, 7.304, 0.006], [9.971, 4.912, 1.576], [4.432, 7.588, 6.022], [8.933, 1.539, 9.705], [1.592, 5.039, 10.577], [6.462, 9.089, 1.765], [7.008, 6.723, 0.607], [7.4, 6.634, 8.559], [6.765, 8.171, 4.954], [6.842, 5.412, 5.971], [9.151, 3.027, 6.227], [0.766, 1.977, 1.214], [3.41, 10.246, 8.037], [1.682, 6.633, 2.32], [1.771, 1.466, 6.256], [5.838, 0.702, 9.758], [9.133, 7.875, 2.646], [4.692, 2.142, 7.432], [6.012, 1.437, 2.321], [5.94, 8.896, 7.873], [8.417, 4.685, 10.151], [5.542, 0.029, 5.313], [8.44, 9.398, 9.856], [9.361, 6.033, 4.807], [6.939, 5.455, 3.213], [6.493, 2.806, 5.045], [4.046, 4.854, 5.185], [8.99, 10.503, 1.578], [2.648, 7.132, 8.398], [2.589, 4.365, 7.617], [0.887, 9.605, 10.03]], "Zn": [[7.834, 7.11, 3.837], [1.675, 3.059, 10.578], [5.437, 2.513, 9.38], [5.192, 1.545, 4.211], [1.034, 8.275, 8.717], [2.73, 3.995, 3.933], [10.485, 3.043, 2.455], [3.243, 5.164, 9.353], [7.906, 1.118, 2.7], [7.616, 0.213, 9.089], [7.667, 9.73, 5.842], [2.211, 10.232, 6.31], [5.212, 7.606, 1.206], [0.696, 5.018, 7.416], [5.02, 5.7, 3.593], [5.327, 0.166, 7.334], [7.823, 1.553, 5.715], [2.926, 5.815, 1.148], [8.861, 7.889, 8.751]]}}, "run_times": ["r²SCAN response to a field in our DFT code, 4 runs (96 to 99 atoms): 28 to 40 s each on one H100."]}